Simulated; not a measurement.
{"formula": "GeSe2", "space_group": "Ibam", "property": "point defect", "of": {"defect": "Ge vacancy"}, "method": {"name": "r²SCAN+rVV10 supercell at one k-point, searched from several starting structures in PBEsol, corrected for its size, and set against HSE06's band edges", "program": "VASP 6.6.1, with our DFT code for the band edges and the permittivity, and pydefect 0.10.1 for the correction", "known_error": "This sort of defect wasn't checked systematically, but donors' levels deeper than 0.1 eV were 0.4 eV from measured ones on average, and anion vacancies' 0.6 eV; formation energies were 0.5 eV off for Schottky and Frenkel pairs, nearly all in halides, and a like calculation of neutral oxygen vacancies was 0.8 eV off."}, "notes": ["Charges from +2 to −4 were calculated, in a supercell of 48 atoms whose images lie 12.3 Å apart. There, at one mean-value k-point, away from Γ, VASP relaxed 27 defect structures with PBEsol, and then, with r²SCAN+rVV10, the best at each charge that the defect held. A relaxation stops, often at its first step in the second functional, once it is predicted to gain under 4 meV more in the first or 8 meV in the second, and that gain is counted. One that runs out of steps may have up to 50 meV left. The size correction (after Kumagai and Oba) uses a static permittivity of 5.1 to 11.4 by axis.", "The remaining notes are on the crystal's structure and ground state.", "The gap in r²SCAN+rVV10 is typically 20 to 30% too narrow, by our tests."], "caution": "Some of these results are doubtful; see the notes after them.", "structure": {"cell": {"a": 6.254, "b": 9.082, "c": 6.135}, "sites": [["Ge", "4a", 0, 0, 0.25], ["Se", "8j", 0.2165, 0.1319, 0]], "relaxed_in": "r²SCAN+rVV10", "starting_structure": "a calculated one from the Alexandria database"}, "values": {"stable_charges": null, "transition_levels": null, "formation_energy_with_fermi_level_at_valence_band_top_eV": null, "formation_energy_with_fermi_level_in_mid_gap_eV": null}, "ground_state": {"method": "r²SCAN+rVV10", "program": "our DFT code", "energy_above_hull_meV_per_atom": 40, "magnetic_order": "none"}, "notes_on_the_results": {"notes": ["The band edges are HSE06's, by our DFT code, 1.8 eV apart. Aligned by the mean electrostatic potential, HSE06's valence-band top lies 0.30 eV below r²SCAN+rVV10's, and its conduction-band bottom 0.33 eV above r²SCAN+rVV10's, whose gap is 1.16 eV with the supercell's settings. Unless it is said below, a deep level stays put while those edges move, so its depth changes by that edge's shift.", "The defect's levels aren't settled, since at a charge of +2, +1 and −4 the whole cell rearranged. Started from the same rearrangement, the perfect supercell gains nothing that matters in PBEsol, so the rearrangement is the defect's own, and reaches too far for this cell.", "The study goes on without counting those runs of the defect, so none of the numbers below is settled. That leaves no calculated state at a charge of +2, +1 and −4, though one there may be stable. It may lie far lower, so any formation energy below may be far too high, and any charge beyond those that were calculated is a guess. As the Fermi level rises through the gap, the defect's charge goes from 0 to −1, then −2. (0/−1) lies 1.58 eV above the valence-band top and 0.21 eV below the conduction-band bottom. (−1/−2) lies 1.59 eV above the valence-band top and 0.20 eV below the conduction-band bottom.", "At a charge of −2, its 4 nearest Se (at first 2.37 Å away) move by up to 0.7 Å outwards and 0.8 Å inwards, and two Se have formed a bond of 2.37 Å. At a charge of −1, with one unpaired electron and 74% of the atoms' spin on two Se, one Se atom nearby moves 1.8 Å towards the site, and then has 2 Se at 2.34 Å. At a charge of 0, one Se atom nearby moves 2.2 Å, into the empty site, and then has 3 Se at 2.43 to 2.52 Å and 1 Ge at 2.83 Å.", "Formation energy, not settled: 2.62 eV with the Fermi level in mid-gap (2.62 eV at the valence-band top and 2.22 eV at the conduction-band bottom), under the conditions of growth that favour the defect most, with a chemical potential, counted from the element at 0 K, of −0.17 eV for Ge, in equilibrium with solid GeSe from Alexandria and solid Ge₄Se₉ from the Materials Project. These energies put the crystal 7 meV per atom above its competing phases of other formulas, which is within the functional's error, so it is taken as level with them, which narrows the chemical potentials' range or fixes them.", "At a charge of −1 the defect can capture a hole from the valence-band top, which frees 1.58 eV. Its luminescence isn't settled, since its levels aren't, so these numbers are only for information. The atoms then move, by 12.4 amu^½ Å in mass-weighted distance, and give 0.58 eV to phonons, so the emission peaks at 1.00 eV. Of that relaxation, 0.06 eV is the correction for the cell's size, mostly for the ions' polarisation beyond it. The motion and its forces are only those within the cell. By the forces that set off that motion, the phonons' mean energy is 11 meV, and so the Huang–Rhys factor is 54. That makes the band 0.19 eV wide at half its height in the cold, and 0.41 eV at 300 K. The two states' parabolas cross 0.43 eV up, which is the classical barrier to capture without light. Any error in HSE06's gap passes into these energies.", "At a charge of +2, +1, 0, −1, −2 and −4 at least one starting structure didn't settle, or rearranged the whole cell, and is left out. At a charge of −2 or above, the vacancy's holes can bond the anions around it in many ways. So further starting structures brought those anions together, or moved one towards the empty site. The most promising new structures, if any, were also relaxed in r²SCAN+rVV10, and count where it finds them clearly lower. A still lower one isn't ruled out. That near the conduction-band bottom, and at so high a charge, (−1/−2) may not lie in the gap at all, given the error of the correction for the cell's size. Not every starting structure settled in the search for a distortion that traps a hole at a charge of −2, so a lower state at a charge of −1 may have been missed.", "These further numbers aren't settled. States at a charge of +2, +1 and −4 aren't counted, since the whole cell rearranged. If they are counted, then by r²SCAN+rVV10's own states, at +2, +1, 0, −1, −2 and −4, (+2/0) lies 0.66 eV above the valence-band top, the uncounted state at a charge of +1 misses being stable by 0.10 eV and the uncounted state at a charge of −4 misses being stable by 2.39 eV. At a charge of −1 the search for a trapped hole found one that is bound by 1.46 eV, but without the hole that structure relaxes in PBEsol to 0.15 eV below the counted one at −2.", "At a charge of 0 it has in effect become Se on Ge's site beside a vacancy of Se. No barrier to that change was calculated, so a plain vacancy may persist, with other levels. Only the nearest neighbours are listed, so longer bonds may be left out.", "The remaining notes are on the crystal's structure and ground state.", "The crystal lies 40 meV per atom above another structure of this formula, one from the Materials Project in space group I-42d, whose strongest bonds, judged by their lengths, form a three-dimensional network."]}, "run_times": {"this_property": ["Our DFT code, r²SCAN single point, 2 runs (6 atoms): 3 s (48 k-points) and 7 s (6×6×6 k-mesh) on 4 vCPUs (AMD EPYC).", "Our DFT code, r²SCAN single point with band energies, 3 runs (6 atoms): from 5 s (48 k-points, bands at 15 k-points) to 13 s (5×5×5 k-mesh, bands at 4 k-points) on 4 vCPUs, summing to 26 s.", "Our DFT code, HSE06 single point with band energies (6 atoms, 108 k-points, bands at 1 k-point): 65 s on 16 vCPUs (AMD EPYC).", "Our DFT code, r²SCAN DFPT Γ-point phonons, permittivity and Born charges with their ground state (6 atoms, 5×5×5 k-mesh, further k-points of its own for the field's response): 23 s on 16 vCPUs (AMD EPYC).", "pydefect, finite-size charge corrections, 32 runs: 1 to 4 s each on 4 vCPUs, summing to 70 s.", "Its runs, timed or not, include those on the perfect crystal, and any on an element, but not those behind its hull of competing phases."]}}